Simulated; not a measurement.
{"formula": "YTaO4", "space_group": "P2/c", "property": "surface energy and band edges", "of": {"face": "(1 0 -1)", "termination": "O, with O at 0.28 Å and YTa at 0.38 Å beneath it as cut"}, "method": {"name": "r²SCAN on a slab, with HSE06 for the band edges that are marked so", "program": "dft", "known_error": "In our tests on ten faces, ionisation energies were on average 0.4 eV off in HSE06 and 0.8 in r²SCAN, and up to 1.1 and 1.7 too low (MgO), and seven faces' affinities 0.3 and 0.4 eV off on average, and up to 0.9 and 1.2; the surface energy is untested."}, "notes": ["The band edges are the crystal's own, and leave out the face's states in the gap.", "The cut breaks 10.6 Y–O (2.32 to 2.35 Å) and 5.3 Ta–O (1.98 Å) bonds per nm², for the two new faces together.", "The slab is bare and stoichiometric. A learned potential (PET-OMat) chose its cut and starting positions, from which r²SCAN relaxed it, with its middle held. A reconstruction may have been missed.", "The values leave out spin–orbit coupling.", "The remaining notes are on the crystal's structure and ground state.", "In a wide-gap oxide of Ti, V, Nb, Ta, Mo or W, the gap in r²SCAN is typically 0 to 15% below the measured edge of absorption, by our tests."], "structure": {"cell": {"a": 5.115, "b": 5.459, "c": 5.305, "beta": 96.47}, "sites": [["Y", "2e", 0, 0.2339, 0.25], ["Ta", "2f", 0.5, 0.6947, 0.25], ["O", "4g", 0.2513, 0.0841, 0.5994], ["O", "4g", 0.2683, 0.4367, 0.9925]], "relaxed_in": "r²SCAN", "starting_structure": "a measured one from the Crystallography Open Database", "slab": {"atoms": 60, "thickness_A": 19.4, "surface_cell": {"a": 5.46, "b": 6.94, "gamma": 90.0}}}, "values": {"surface_energy_J_per_m2": 1.35, "ionisation_energy_eV": 7.3, "electron_affinity_eV": 2.72, "ionisation_energy_hse06_eV": 8.08, "electron_affinity_hse06_eV": 2.38, "gap_at_face_eV": 3.98, "filled_surface_states_above_valence_top_eV": 0.61, "tensile_surface_stress_averaged_over_directions_N_per_m": 2.0, "outer_atoms_move_out_from_slab_middle_A": {"O": 0.25}}, "ground_state": {"method": "r²SCAN", "program": "dft", "energy_above_hull_meV_per_atom": 0, "magnetic_order": "none"}, "run_times": {"this_property": ["The learned potential PET-OMat, screening and relaxations of candidate slabs, 3 runs (at most 128 atoms): from 61 s (1 face) to 5.1 min (12 faces) on 16 vCPUs, summing to 7.6 min.", "r²SCAN relaxation in a fixed cell, 6 runs (cell with vacuum): from 24 s (24 atoms, 16 k-points, 6 steps) to 4.8 min (72 atoms, 9 k-points, 6 steps) on 16 vCPUs (AMD EPYC), summing to 13 min.", "r²SCAN single point, 8 runs: from 4 s (12 atoms, 84 k-points) to 31 s (48 atoms, 4 k-points, cell with vacuum) on 4 vCPUs (AMD EPYC), summing to 1.9 min.", "r²SCAN single point, 4 runs (cell with vacuum): from 9 s (36 atoms, 12 k-points) to 43 s (60 atoms, 12 k-points) on 16 vCPUs, summing to 1.9 min.", "r²SCAN single point with band energies, 3 runs (cell with vacuum): from 61 s (36 atoms, 16 k-points, bands at 38 k-points) to 2.9 min (72 atoms, 9 k-points, bands at 20 k-points) on 16 vCPUs (AMD EPYC), summing to 6.1 min.", "r²SCAN single point with band energies, 2 runs (12 atoms, bands at 1 k-point): 4 s (40 k-points) and 4 s (54 k-points) on 4 vCPUs (AMD EPYC).", "HSE06 single point with band energies (12 atoms, 40 k-points, bands at 4 k-points): 35 s on 16 vCPUs (Intel Xeon).", "HSE06 single point, 3 runs (cell with vacuum): from 2.4 min (24 atoms, 9 k-points) to 6.3 min (48 atoms, 4 k-points) on 16 vCPUs, summing to 14 min.", "Together these used 12 vCPU-hours.", "These runs were for 3 cuts of its faces together."]}}